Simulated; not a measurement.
{"series": "Responses to fields and strains: Hf0.25Zr0.75O2 with 2n Ga on cation sites and n anion vacancies, in a cell of 32 formula units, stress-free", "what_changes": "the number n", "about": "These values are gathered from the members' own records, and the series may have further members that aren't given here. A pair of members is compared in the methods that have both. The methods disagree on it if two put it in opposite orders, each by more than any stated margin, and it's otherwise too close to tell if one is within that margin. Signs are counted likewise. A percentage is null where the mean size is within the margin. Agreement between methods doesn't show that they're right.", "quantities": [{"quantity": "the polar phase's mean static permittivity", "methods_and_checks": ["DFT, for one domain at 0 K, from structures that the learned potential PET-MAD proposed. Each functional has its own relaxations. Against measurements, the static permittivity of stress-free cells in r²SCAN+rVV10 had errors of −31 to +145% (8 values) in HfO2 and its alloys and −11 to +27% (6 values) in ZrO2 and its alloys."], "members": [{"member": "n = 0 (Zr24Hf8O64)", "r²SCAN+rVV10": 23.9, "r²SCAN": 24.7, "PBEsol": 25.3, "LDA": 23.6, "HSE06": 23.7}, {"member": "n = 1 (Zr23Hf7Ga2O63)", "r²SCAN+rVV10": 26.7, "r²SCAN": 27.4, "PBEsol": 27.9, "LDA": 26.9, "HSE06": 26.1}, {"member": "n = 2 (Zr21Hf7Ga4O62)", "note": "In every method the polar cell lies 26 to 30% of the way from the pure phase to the tetragonal phase, so its piezoelectric constants can be far from an undistorted one's.", "r²SCAN+rVV10": 27.9, "r²SCAN": 27.8, "PBEsol": 29.0, "LDA": 38.2, "HSE06": 26.8}], "agreement": {"margin": 0.3, "all methods": {"on_each_member's_sign": {"agree": 3, "disagree": 0}, "on_each_pair's_order": {"agree": 3, "disagree": 0}}, "r²SCAN against r²SCAN+rVV10": {"on_each_member's_sign": {"agree": 3, "disagree": 0}, "on_each_pair's_order": {"agree": 3, "disagree": 0}, "mean_difference": 0.467, "mean_absolute_difference_as_percent_of_the_mean_size": 2.0, "mean_absolute_difference_in_changes_between_members_as_percent_of_their_mean_size": 22.5}, "PBEsol against r²SCAN+rVV10": {"on_each_member's_sign": {"agree": 3, "disagree": 0}, "on_each_pair's_order": {"agree": 3, "disagree": 0}, "mean_difference": 1.23, "mean_absolute_difference_as_percent_of_the_mean_size": 4.7, "mean_absolute_difference_in_changes_between_members_as_percent_of_their_mean_size": 7.5}, "LDA against r²SCAN+rVV10": {"on_each_member's_sign": {"agree": 3, "disagree": 0}, "on_each_pair's_order": {"agree": 3, "disagree": 0}, "mean_difference": 3.4, "mean_absolute_difference_as_percent_of_the_mean_size": 13.8, "mean_absolute_difference_in_changes_between_members_as_percent_of_their_mean_size": 265.0}, "HSE06 against r²SCAN+rVV10": {"on_each_member's_sign": {"agree": 3, "disagree": 0}, "on_each_pair's_order": {"agree": 3, "disagree": 0}, "mean_difference": -0.633, "mean_absolute_difference_as_percent_of_the_mean_size": 2.4, "mean_absolute_difference_in_changes_between_members_as_percent_of_their_mean_size": 22.5}}}, {"quantity": "the polar phase's e33, in C/m²", "methods_and_checks": ["DFT, for one domain at 0 K, from structures that the learned potential PET-MAD proposed. Each functional has its own relaxations. Signs are for an axis along the polarisation, as counted from the fluorite structure. This quantity wasn't checked against measurements in HfO2 or ZrO2."], "members": [{"member": "n = 0 (Zr24Hf8O64)", "r²SCAN+rVV10": -1.59, "PBEsol": -1.5, "LDA": -1.69, "HSE06": -1.38}, {"member": "n = 1 (Zr23Hf7Ga2O63)", "r²SCAN+rVV10": -1.25, "r²SCAN": -1.11, "PBEsol": -1.18, "LDA": -1.28, "HSE06": -1.08}, {"member": "n = 2 (Zr21Hf7Ga4O62)", "note": "In every method the polar cell lies 26 to 30% of the way from the pure phase to the tetragonal phase, so its piezoelectric constants can be far from an undistorted one's.", "r²SCAN": -1.35, "PBEsol": -1.46, "LDA": -1.93, "HSE06": -1.37}]}, {"quantity": "the polar phase's d33 with its plane clamped, in pm/V", "methods_and_checks": ["DFT, for one domain at 0 K, from structures that the learned potential PET-MAD proposed. Each functional has its own relaxations. Signs are for an axis along the polarisation, as counted from the fluorite structure. This quantity wasn't checked against measurements in HfO2 or ZrO2."], "members": [{"member": "n = 0 (Zr24Hf8O64)", "r²SCAN+rVV10": -4.15, "r²SCAN": -3.69, "PBEsol": -4.05, "LDA": -4.45, "HSE06": -3.43}, {"member": "n = 1 (Zr23Hf7Ga2O63)", "r²SCAN+rVV10": -3.32, "r²SCAN": -2.97, "PBEsol": -3.26, "LDA": -3.38, "HSE06": -2.82}, {"member": "n = 2 (Zr21Hf7Ga4O62)", "note": "In every method the polar cell lies 26 to 30% of the way from the pure phase to the tetragonal phase, so its piezoelectric constants can be far from an undistorted one's. The polar phase's softest strain has a modulus of 48 GPa in r²SCAN+rVV10, 45 GPa in r²SCAN, 45 GPa in PBEsol, 27 GPa in LDA and 43 GPa in HSE06, so the constants d that involve it are uncertain.", "r²SCAN": -3.7, "PBEsol": -4.0, "LDA": -4.77, "HSE06": -3.75}]}, {"quantity": "the tetragonal phase's mean static permittivity", "methods_and_checks": ["DFT, for one domain at 0 K, from structures that the learned potential PET-MAD proposed. Each functional has its own relaxations. Against measurements, the static permittivity of stress-free cells in r²SCAN+rVV10 had errors of −31 to +145% (8 values) in HfO2 and its alloys and −11 to +27% (6 values) in ZrO2 and its alloys."], "members": [{"member": "n = 0 (Zr24Hf8O64)", "r²SCAN+rVV10": 53.5, "r²SCAN": 65.2, "PBEsol": 56.6, "LDA": 42.8, "HSE06": 56.9}, {"member": "n = 1 (Zr23Hf7Ga2O63)", "r²SCAN+rVV10": 47.3, "r²SCAN": 58.4, "PBEsol": 49.6, "LDA": 38.1, "HSE06": 54.3}, {"member": "n = 2 (Zr21Hf7Ga4O62)", "note": "In every method the tetragonal cell has distorted with the cell's own period, and only 43 to 52% of the Hf and Zr that could have eight bonds keep them. That can halve its permittivity.", "r²SCAN+rVV10": 26.2, "r²SCAN": 27.0, "PBEsol": 27.9, "LDA": 32.7, "HSE06": 26.3}], "agreement": {"margin": 0.4, "all methods": {"on_each_member's_sign": {"agree": 3, "disagree": 0}, "on_each_pair's_order": {"agree": 3, "disagree": 0}}, "r²SCAN against r²SCAN+rVV10": {"on_each_member's_sign": {"agree": 3, "disagree": 0}, "on_each_pair's_order": {"agree": 3, "disagree": 0}, "mean_difference": 7.87, "mean_absolute_difference_as_percent_of_the_mean_size": 18.6, "mean_absolute_difference_in_changes_between_members_as_percent_of_their_mean_size": 39.9}, "PBEsol against r²SCAN+rVV10": {"on_each_member's_sign": {"agree": 3, "disagree": 0}, "on_each_pair's_order": {"agree": 3, "disagree": 0}, "mean_difference": 2.37, "mean_absolute_difference_as_percent_of_the_mean_size": 5.6, "mean_absolute_difference_in_changes_between_members_as_percent_of_their_mean_size": 5.1}, "LDA against r²SCAN+rVV10": {"on_each_member's_sign": {"agree": 3, "disagree": 0}, "on_each_pair's_order": {"agree": 3, "disagree": 0}, "mean_difference": -4.47, "mean_absolute_difference_as_percent_of_the_mean_size": 20.8, "mean_absolute_difference_in_changes_between_members_as_percent_of_their_mean_size": 63.0}, "HSE06 against r²SCAN+rVV10": {"on_each_member's_sign": {"agree": 3, "disagree": 0}, "on_each_pair's_order": {"agree": 3, "disagree": 0}, "mean_difference": 3.5, "mean_absolute_difference_as_percent_of_the_mean_size": 8.3, "mean_absolute_difference_in_changes_between_members_as_percent_of_their_mean_size": 25.3}}}, {"quantity": "the monoclinic phase's mean static permittivity", "methods_and_checks": ["DFT, for one domain at 0 K, from structures that the learned potential PET-MAD proposed. Each functional has its own relaxations. Against measurements, the static permittivity of stress-free cells in r²SCAN+rVV10 had errors of −31 to +145% (8 values) in HfO2 and its alloys and −11 to +27% (6 values) in ZrO2 and its alloys."], "members": [{"member": "n = 0 (Zr24Hf8O64)", "r²SCAN+rVV10": 19.1, "r²SCAN": 19.5, "PBEsol": 20.0, "LDA": 19.0, "HSE06": 18.7}, {"member": "n = 1 (Zr23Hf7Ga2O63)", "r²SCAN+rVV10": 18.9, "r²SCAN": 19.2, "PBEsol": 19.8, "LDA": 18.9, "HSE06": 18.5}, {"member": "n = 2 (Zr21Hf7Ga4O62)", "r²SCAN+rVV10": 18.3, "r²SCAN": 18.7, "PBEsol": 19.2, "LDA": 18.2, "HSE06": 18.2}], "agreement": {"margin": 0.2, "all methods": {"on_each_member's_sign": {"agree": 3, "disagree": 0}, "on_each_pair's_order": {"agree": 2, "disagree": 0, "too_close_to_tell": 1}}, "r²SCAN against r²SCAN+rVV10": {"on_each_member's_sign": {"agree": 3, "disagree": 0}, "on_each_pair's_order": {"agree": 2, "disagree": 0, "too_close_to_tell": 1}, "mean_difference": 0.367, "mean_absolute_difference_as_percent_of_the_mean_size": 2.0, "mean_absolute_difference_in_changes_between_members_as_percent_of_their_mean_size": 12.5}, "PBEsol against r²SCAN+rVV10": {"on_each_member's_sign": {"agree": 3, "disagree": 0}, "on_each_pair's_order": {"agree": 2, "disagree": 0, "too_close_to_tell": 1}, "mean_difference": 0.9, "mean_absolute_difference_as_percent_of_the_mean_size": 4.8, "mean_absolute_difference_in_changes_between_members_as_percent_of_their_mean_size": 0.0}, "LDA against r²SCAN+rVV10": {"on_each_member's_sign": {"agree": 3, "disagree": 0}, "on_each_pair's_order": {"agree": 2, "disagree": 0, "too_close_to_tell": 1}, "mean_difference": -0.0667, "mean_absolute_difference_as_percent_of_the_mean_size": 0.4, "mean_absolute_difference_in_changes_between_members_as_percent_of_their_mean_size": 12.5}, "HSE06 against r²SCAN+rVV10": {"on_each_member's_sign": {"agree": 3, "disagree": 0}, "on_each_pair's_order": {"agree": 2, "disagree": 0, "too_close_to_tell": 1}, "mean_difference": -0.3, "mean_absolute_difference_as_percent_of_the_mean_size": 1.6, "mean_absolute_difference_in_changes_between_members_as_percent_of_their_mean_size": 37.5}}}]}